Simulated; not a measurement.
{"formula": "Ca3Cu4Si4", "space_group": "Immm", "property": "relaxed structure and formation energy", "method": {"name": "r²SCAN", "program": "dft", "known_error": "On alloys and other crystals with few anions or none in our tests, it missed measured formation enthalpies by 0.05 eV per atom and volumes by 1.5% on average. Its competing phases and elements may have used any of our builds. Put on one zero, their energies agreed within 0.13 meV per atom in nine of ten, but about one magnetic run in fifty ended in another state."}, "notes": ["A learned potential took the relaxation's first steps, and DFT finished it. No distortion of lower symmetry was looked for, except any that an order of spins or orbitals brings, so the crystal may be unstable against one.", "The hull is built from a list of measured and predicted phases of these elements, in the same method. Most of those were relaxed by a learned potential and then loosely by DFT, which in a few left the potential's cell as it was.", "In our tests the cohesive energies of 22 transition metals missed by 0.4 eV per atom on average, and a compound carries its elements' errors in proportion.", "The states at the Fermi level are averaged over about 0.1 eV.", "A label such as Ca1 counts that element's sites, in the structure's order.", "The formation energy is relative to fcc Ca, fcc Cu and diamond Si."], "caution": "Some of these results are doubtful; see the notes after them.", "structure": {"cell": {"a": 4.199, "b": 6.619, "c": 13.623}, "sites": [["Ca", "2a", 0, 0, 0], ["Ca", "4j", 0.5, 0, 0.3711], ["Cu", "8l", 0, 0.3116, 0.3297], ["Si", "4h", 0, 0.1787, 0.5], ["Si", "4i", 0, 0, 0.2203]], "relaxed_in": "r²SCAN", "before_relaxation": {"source": "a calculated one from the Alexandria database", "space_group": "Immm", "cell": {"a": 4.214, "b": 6.676, "c": 13.679}, "sites": [["Ca", "2a", 0, 0, 0], ["Ca", "4j", 0.5, 0, 0.3716], ["Cu", "8l", 0, 0.3105, 0.3295], ["Si", "4h", 0, 0.1785, 0.5], ["Si", "4i", 0, 0, 0.2206]]}}, "values": {"formation_energy_eV_per_atom": -0.365, "energy_above_hull_meV_per_atom": 74, "cohesive_energy_eV_per_atom": 4.05, "band_gap_eV": 0.0, "states_at_fermi_level_per_eV_per_atom": 0.45, "unenhanced_sommerfeld_coefficient_mJ_per_K2_per_mol_of_atoms": 1.06, "density_g_per_cm3": 4.27, "volume_Å3_per_atom": 17.21, "magnetic_order": "none", "dimensions_of_bonding": 3, "is_polar": false, "nearest_neighbours_Å": {"Si–Si": 2.37, "Cu–Si": 2.48, "Ca–Si": 2.94}, "neighbours": {"Ca1": "6 Si (4 at 2.99 and 2 at 3.00 Å) and 8 Cu at 3.37 Å", "Ca2": "6 Si (2 at 2.94 and 4 at 2.98 Å), 6 Cu (4 at 3.00 and 2 at 3.01 Å) and 1 Ca at 3.51 Å [2 more Si at 3.54 Å]", "Cu": "4 Si (1 at 2.48 and 3 at 2.54 Å), 1 Cu at 2.49 Å and 5 Ca (2 at 3.00, 1 at 3.01 and 2 at 3.37 Å) [2 more Cu at 3.13 Å]", "Si1": "1 Si at 2.37 Å, 2 Cu at 2.48 Å and 6 Ca (4 at 2.98 and 2 at 2.99 Å)", "Si2": "6 Cu at 2.54 Å and 3 Ca (2 at 2.94 and 1 at 3.00 Å) [2 more Ca at 3.54 Å]"}, "lowest_mixture_of_other_formulas": [{"formula": "Ca2CuSi3", "space_group": "Fmmm", "share_of_atoms": 0.545, "formation_energy_eV_per_atom": -0.568, "structure_is_by_analogy": true}, {"formula": "CaCu4Si", "space_group": "Cmmm", "share_of_atoms": 0.273, "formation_energy_eV_per_atom": -0.246, "structure_is_from": "our own calculations"}, {"formula": "CaCu2Si", "space_group": "P6_3/mmc", "share_of_atoms": 0.182, "formation_energy_eV_per_atom": -0.344, "structure_is_from": "Alexandria"}], "energy_above_that_mixture_meV_per_atom": 74}, "notes_on_the_results": {"notes": ["Another structure of this formula, one from Alexandria in space group Immm too but with its atoms arranged differently, lies 69 meV per atom below the crystal. That structure has a formation energy of −0.434 eV per atom and 18.1 Å³ per atom, and is listed with 11 atoms in its primitive cell. On its own mesh of k-points, that structure's gap is zero in r²SCAN.", "No lower state came from starting with parallel or opposed spins."]}, "run_times": {"relaxation_and_ground_state": ["The learned potential PET-MAD, first guess at the structure, which DFT may not use (11 atoms): 15 s on 4 vCPUs (AMD EPYC).", "r²SCAN single point, 9 runs (11 atoms): from 14 s (200 k-points, spin-polarised, light settings) to 46 s (480 k-points) on 4 vCPUs (Intel Xeon), summing to 3.6 min.", "r²SCAN single point, 3 runs (spin-polarised, light settings): from 25 s (11 atoms, 200 k-points) to 39 s (22 atoms, 120 k-points) on 16 vCPUs (Intel Xeon), summing to 97 s.", "r²SCAN relaxation (11 atoms, 192 k-points, 5 steps): 17 s on 16 vCPUs (Intel Xeon).", "r²SCAN single point with band energies (11 atoms, 240 k-points, bands at 193 k-points): 14 s on 16 vCPUs (Intel Xeon).", "Together these used 50 vCPU-minutes."]}}